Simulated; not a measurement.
{"formula": "Lu2Ge2O7", "space_group": "P-1", "property": "orbital make-up of the electronic states", "method": {"name": "r²SCAN, with Löwdin's projections of the states", "program": "our DFT code", "known_error": "In our tests on 61 crystals, our DFT code and VASP agreed within 0.05 eV on a centre and 1 point on a share nine times in ten, but another choice of orbitals often changes a share by 10 to 60% of itself, and typically moves a centre by 0.1 eV, or by 0.3 for an early metal's d and 0.7 for a metal's p."}, "notes": ["Our DFT code projects the states on free atoms' orbitals, made orthogonal by Löwdin's method, and our own script averages over energy, so counts and shares are approximate.", "A shell's centre is the mean energy of the middle 80% of its filled states, over all its element's atoms, and its marks are the means around their 10% and 90% points. Its count includes its share of the bonds, so a formally empty shell has one too.", "What a shell has below the lowest energy that is counted, as in the 2s bands of N, O and F, is left out, so its count can be short.", "Energies are from the valence-band top, and states are counted down to −12 eV, or −17 for Ge 4s. A shell may have gaps between its marks, so its centre is a mean and needn't be a level. Weight in a distant band can pull a mark far out, and the centre too.", "The shares of the highest filled and the lowest empty state are means over any states that are degenerate with them. Those within 0.3 eV can differ, since a flatter band nearby can outweigh that state.", "The d shell of Lu is wide enough to take in part of the neighbours' states, so its weight in the filled states can be too high.", "r²SCAN puts Lu's filled 4f levels too high, so their centre is too shallow, and their share of the highest filled states can be too high.", "These states are calculated without spin–orbit coupling, which would split Lu 4f.", "The remaining notes are on the crystal's structure and ground state.", "The gap in r²SCAN is typically 20 to 30% too narrow, by our tests."], "caution": "Some of these results are doubtful; see the notes after them.", "values": {"filled_shells": {"Lu 5d": {"electrons_per_atom": 1.1, "centre_eV": -2.9, "lower_mark_eV": -5.3, "upper_mark_eV": -1.1}, "Lu 4f": {"electrons_per_atom": 14.0, "centre_eV": -1.87, "lower_mark_eV": -2.4, "upper_mark_eV": -1.3}, "Ge 4s": {"electrons_per_atom": 0.5, "centre_eV": -7.0, "lower_mark_eV": -7.8, "upper_mark_eV": -5.2}, "Ge 4p": {"electrons_per_atom": 1.0, "centre_eV": -4.05, "lower_mark_eV": -5.2, "upper_mark_eV": -2.1}, "O 2p": {"electrons_per_atom": 5.0, "centre_eV": -2.35, "lower_mark_eV": -5.2, "upper_mark_eV": -0.5}}, "shares_within_0.3_eV_of_the_valence_band_top_percent": {"O 2p": 92, "Lu 4f": 4, "Lu 5d": 1, "the rest": 2}, "shares_within_0.3_eV_of_the_conduction_band_bottom_percent": {"Ge 4s": 17, "O 2p": 11, "Lu 5d": 6, "Ge 4p": 1, "the rest": 66}, "shares_of_the_highest_filled_state_percent": {"O 2p": 95, "Lu 4f": 3, "Lu 5d": 1, "the rest": 1}, "shares_of_the_lowest_empty_state_percent": {"Ge 4s": 17, "O 2p": 9, "Lu 5d": 4, "the rest": 70}}, "structure": {"cell": {"a": 6.583, "b": 6.795, "c": 6.824, "alpha": 83.87, "beta": 63.16, "gamma": 82.19}, "sites": [["Lu", "2i", 0.2313, 0.4462, 0.2434], ["Lu", "2i", 0.2447, 0.8444, 0.8366], ["Ge", "2i", 0.2302, 0.9387, 0.3514], ["Ge", "2i", 0.298, 0.3336, 0.7299], ["O", "2i", 0.0385, 0.9008, 0.6403], ["O", "2i", 0.1369, 0.1613, 0.9271], ["O", "2i", 0.1435, 0.4632, 0.5959], ["O", "2i", 0.2555, 0.7657, 0.1692], ["O", "2i", 0.3516, 0.5114, 0.87], ["O", "2i", 0.3921, 0.1442, 0.2453], ["O", "2i", 0.4481, 0.7937, 0.4518]], "relaxed_in": "r²SCAN", "starting_structure": "a calculated one from the Open Quantum Materials Database"}, "ground_state": {"method": "r²SCAN", "program": "our DFT code", "energy_above_hull_meV_per_atom": 46, "magnetic_order": "none"}, "notes_on_the_results": {"notes": ["The rest of the states lies in shells that aren't named, such as most elements' outer s, or in no orbital, as between the atoms. At the conduction-band bottom it is so large that the named shells are a poor description. Most metals' empty p shells aren't projected on, so their neighbours' counts and shares take in part of that weight.", "The remaining notes are on the crystal's structure and ground state.", "The crystal's relaxation began in space group P1 with 22 atoms in the primitive cell, and ended within 0.03 Å of the higher symmetry of space group P-1.", "The crystal lies 46 meV per atom above another structure of this formula, one built by analogy with a form of Ho₂Ge₂O₇, in space group Fd-3m.", "Another structure of this formula, a measured one (COD 1563634) in space group P4_12_12, lies 28 meV per atom below the crystal."]}, "run_times": {"this_property": ["Our DFT code, r²SCAN single point with density of states (22 atoms, 80 k-points, 810-point k-mesh for the density of states): 1.7 min on 16 vCPUs (AMD EPYC)."]}}